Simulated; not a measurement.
{"formula": "CuSe2", "space_group": "Pnnm", "property": "orbital make-up of the electronic states", "method": {"name": "r²SCAN, with Löwdin's projections of the states", "program": "our DFT code", "known_error": "In our tests on 61 crystals, our DFT code and VASP agreed within 0.05 eV on a centre and 1 point on a share nine times in ten, but another choice of orbitals often changes a share by 10 to 60% of itself, and typically moves a centre by 0.1 eV, or by 0.3 for an early metal's d and 0.7 for a metal's p."}, "notes": ["Our DFT code projects the states on free atoms' orbitals, made orthogonal by Löwdin's method, and our own script averages over energy, so counts and shares are approximate.", "A shell's centre is the mean energy of the middle 80% of its filled states, over all its element's atoms, and its marks are the means around their 10% and 90% points. Its count includes its share of the bonds, so a formally empty shell has one too.", "Energies are from the Fermi level, and states are counted down to −12 eV, or −17 for Se 4p. A shell may have gaps between its marks, so its centre is a mean and needn't be a level. Weight in a distant band can pull a mark far out, and the centre too.", "Densities of states are of both spins, and are converged to about 5%, except beside narrow peaks and in dips. Those at the Fermi level are averaged over about 0.1 eV, so beside a steep edge they take in its tail.", "The rest of the states lies in shells that aren't named, such as most elements' outer s, or in no orbital, as between the atoms. Most metals' empty p shells aren't projected on, so their neighbours' counts and shares take in part of that weight.", "These states are calculated without spin–orbit coupling, which would split Se 4p."], "structure": {"cell": {"a": 5.034, "b": 6.17, "c": 3.778}, "sites": [["Cu", "2a", 0, 0, 0], ["Se", "4g", 0.1851, 0.3854, 0]], "relaxed_in": "r²SCAN", "starting_structure": "a measured one from the Crystallography Open Database"}, "values": {"filled_shells": {"Cu 3d": {"electrons_per_atom": 9.6, "centre_eV": -2.78, "lower_mark_eV": -4.1, "upper_mark_eV": -1.4}, "Se 4p": {"electrons_per_atom": 4.4, "centre_eV": -3.88, "lower_mark_eV": -6.7, "upper_mark_eV": -0.8}}, "states_at_the_fermi_level_per_eV_per_atom": 0.47, "mean_states_per_eV_per_atom_in_ranges_from_the_fermi_level": {"−1.5 to 0 eV": 0.6, "−0.3 to 0 eV": 0.52, "0 to 0.3 eV": 0.44, "0 to 1.5 eV": 0.24}, "shares_at_the_fermi_level_percent": {"Se 4p": 69, "Cu 3d": 27, "the rest": 5}, "states_at_the_fermi_level_per_eV_per_atom_of_its_element": {"Cu 3d": 0.38, "Se 4p": 0.48}}, "ground_state": {"method": "r²SCAN", "program": "our DFT code", "energy_above_hull_meV_per_atom": 0, "magnetic_order": "none"}, "notes_on_the_results": {"notes": ["Within 1.5 eV of the Fermi level the density of states, per eV and atom and averaged over about 0.1 eV, is highest (0.72) at −1.25 eV. Within 1.5 eV of the Fermi level it is lowest (0.004) at +1.15 eV."]}, "run_times": {"this_property": ["Our DFT code, r²SCAN single point with density of states (6 atoms, 378 k-points, 2,431-point k-mesh for the density of states): 15 s on 16 vCPUs (AMD EPYC)."]}}